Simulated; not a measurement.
{"formula": "Ba8FeNb6O24", "space_group": "C2/m", "property": "effective masses", "method": {"name": "r²SCAN+U without spin–orbit coupling or phonons, as the bare bands' conductivity masses, averaged over each edge's carriers at 300 K", "program": "The DFT code and BoltzTraP2 26.3.1"}, "notes": ["A carrier's mass is the harmonic mean over directions.", "The distance to the next band is the least at one k-point, among the states within 0.1 eV of the edge.", "The masses are averaged over magnetic domains.", "The moments are held in their order, which a real crystal may have lost at 300 K. Another order, even of nearly the same energy, can halve or double a heavy mass.", "Values are capped at 50 mₑ. A heavier mass is only rough, and the interpolation's noise can make it far too light.", "These masses can depend strongly on the U, and with the same U two codes differed by a quarter in one of our tests. Real carriers in such a crystal may hop as small polarons, which are left out.", "The remaining notes are on the crystal's structure and ground state.", "In our tests on oxides, the gap in r²SCAN with a U missed measured ones by 0.5 eV on average, and was about as often too wide as too narrow.", "r²SCAN+U can choose the wrong magnetic order, or give one to a crystal that really has none.", "With a U, an order of the d orbitals can distort a crystal far more than it really does."], "caution": "Some of these results are doubtful; see the notes after them.", "structure": {"cell": {"a": 10.062, "b": 5.812, "c": 18.932, "beta": 90.28}, "sites": [["Ba", "4i", 0.0029, 0, 0.8138], ["Ba", "4i", 0.3301, 0, 0.0619], ["Ba", "4i", 0.3329, 0, 0.456], ["Ba", "4i", 0.3351, 0, 0.6821], ["Fe", "2a", 0, 0, 0], ["Nb", "4i", 0.001, 0, 0.6145], ["Nb", "4i", 0.3311, 0, 0.2539], ["Nb", "4i", 0.3362, 0, 0.878], ["O", "4i", 0.1643, 0, 0.5707], ["O", "4i", 0.1669, 0, 0.3075], ["O", "4i", 0.1771, 0, 0.9333], ["O", "4i", 0.4943, 0, 0.1874], ["O", "8j", 0.0809, 0.2453, 0.4294], ["O", "8j", 0.0828, 0.2601, 0.066], ["O", "8j", 0.0869, 0.2539, 0.6925], ["O", "8j", 0.2467, 0.2482, 0.1875]], "relaxed_in": "r²SCAN+U (U = 2.5 eV on Fe)", "starting_structure": "a calculated one from the Open Quantum Materials Database"}, "values": {"electron_mass_mₑ": 2.0, "electron_masses_by_direction_mₑ": {"along b": 0.9, "along a": 2.6, "along c": "over 50"}, "electron_density_of_states_mass_mₑ": 2.8, "effective_density_of_conduction_states_at_300_K_per_cm3": 1.2e+20, "distance_to_the_next_conduction_band_of_its_spin_eV": 0.0, "hole_mass_mₑ": 8.3, "hole_masses_by_direction_mₑ": {"along a": 3.7, "along b": 11, "along c": "over 50"}, "hole_density_of_states_mass_mₑ": 5.9, "effective_density_of_valence_states_at_300_K_per_cm3": 3.6e+20, "distance_to_the_next_valence_band_of_its_spin_eV": 1.29}, "ground_state": {"method": "r²SCAN+U", "program": "dft", "energy_above_hull_meV_per_atom": 0, "magnetic_order": "antiferromagnetic"}, "notes_on_the_results": {"notes": ["Electrons: 0.90 mₑ along b, 2.61 along a and 55 along c, with a harmonic mean of 1.98. Their density-of-states mass, with all bands and valleys, is 2.77 mₑ. At the edge's own wavevector, the next band of its spin lies 0.05 eV higher. Among the states within 0.1 eV of the edge, that vertical distance falls to zero.", "Holes: 3.69 mₑ along a, 11.1 along b and over 100000 along c, with a harmonic mean of 8.30. Their density-of-states mass, with all bands and valleys, is 5.87 mₑ. At the edge's own wavevector, the next band of its spin lies 1.37 eV lower. Among the states within 0.1 eV of the edge, that vertical distance falls to about 1.29 eV.", "The magnetic cell is twice as large as the crystal's primitive cell. That folds the bands, so the next band can be the same one, brought from another wavevector.", "The remaining notes are on the crystal's structure and ground state.", "The crystal's structure is within 0.1 Å of space group P-3m1.", "The crystal's relaxation began in space group P-3m1 with 39 atoms in the primitive cell, and didn't keep that symmetry."], "on_the_method": {"known_error": "We have no test on magnets or on bands as narrow as its holes', whose masses depend strongly on the functional and the U, and whose real carriers often hop as small polarons."}}, "run_times": {"this_property": ["r²SCAN+U single point with band energies, 9 runs (78 atoms, 48 k-points, spin-polarised): from 2.4 min (bands at 26 k-points) to 9.8 min (bands at 210 k-points) on 16 vCPUs (AMD EPYC), summing to 58 min.", "BoltzTraP2, band interpolation and Boltzmann transport (78 atoms, 18 bands, 495 irreducible k-points): 13 s on 4 vCPUs (Intel Xeon).", "Together these used 16 vCPU-hours."]}}